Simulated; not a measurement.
{"formula": "Ru2InSn", "space_group": "Fm-3m", "property": "relaxed structure and formation energy", "method": {"name": "r²SCAN", "program": "dft", "known_error": "On alloys and other crystals with few anions or none in our tests, it missed measured formation enthalpies by 0.05 eV per atom and volumes by 1.5% on average. Its competing phases and elements may have used any of our builds. Put on one zero, their energies agreed within 0.13 meV per atom in nine of ten, but about one magnetic run in fifty ended in another state."}, "notes": ["A learned potential took the relaxation's first steps, and DFT finished it. No distortion of lower symmetry was looked for, except any that an order of spins or orbitals brings, so the crystal may be unstable against one.", "The values with spin–orbit coupling rest on a further run, with no atom moved. All the others leave it out.", "The hull is built from a list of measured and predicted phases of these elements, in the same method. Most of those were relaxed by a learned potential and then loosely by DFT, which in a few left the potential's cell as it was.", "In our tests the cohesive energies of 22 transition metals missed by 0.4 eV per atom on average, and a compound carries its elements' errors in proportion.", "The states at the Fermi level are averaged over about 0.1 eV.", "The formation energy is relative to hcp Ru, tetragonal In and grey Sn.", "Our list of phases has no other structure of this formula, so none was compared.", "r²SCAN puts grey tin, the reference for Sn, about 0.1 eV per atom too far below white tin, the metal (against the real difference in Mehl et al., arXiv:2010.07168). So a metal's formation energy can be about 0.1 eV too high for each Sn atom, as our fit to measured intermetallics also finds, with a wide scatter. That changes its energy above the hull only where elemental Sn is a competing phase."], "structure": {"cell": {"a": 6.393}, "sites": [["Ru", "8c", 0.25, 0.25, 0.25], ["In", "4a", 0, 0, 0], ["Sn", "4b", 0.5, 0.5, 0.5]], "relaxed_in": "r²SCAN", "before_relaxation": {"source": "a calculated one from the Alexandria database", "space_group": "Fm-3m", "cell": {"a": 6.453}, "sites": [["Ru", "8c", 0.25, 0.25, 0.25], ["In", "4a", 0, 0, 0], ["Sn", "4b", 0.5, 0.5, 0.5]]}}, "values": {"formation_energy_eV_per_atom": -0.082, "energy_above_hull_meV_per_atom": 62, "cohesive_energy_eV_per_atom": 4.65, "band_gap_eV": 0.0, "states_at_fermi_level_per_eV_per_atom": 0.32, "unenhanced_sommerfeld_coefficient_mJ_per_K2_per_mol_of_atoms": 0.75, "density_g_per_cm3": 11.08, "volume_Å3_per_atom": 16.33, "magnetic_order": "none", "formation_energy_with_spin_orbit_eV_per_atom": -0.08, "band_gap_with_spin_orbit_eV": 0.0, "states_at_fermi_level_with_spin_orbit_per_eV_per_atom": 0.32, "dimensions_of_bonding": 3, "is_polar": false, "nearest_neighbours_Å": {"Ru–In": 2.77, "Ru–Sn": 2.77}, "neighbours": {"Ru": "4 In at 2.77 Å, 4 Sn at 2.77 Å and 6 Ru at 3.20 Å", "In": "8 Ru at 2.77 Å and 6 Sn at 3.20 Å", "Sn": "8 Ru at 2.77 Å and 6 In at 3.20 Å"}, "lowest_mixture_of_other_formulas": [{"formula": "Ru2Sn3", "space_group": "P-4c2", "share_of_atoms": 0.417, "formation_energy_eV_per_atom": -0.151, "structure_is_from": "the Materials Project"}, {"formula": "RuIn3", "space_group": "P4_2/mnm", "share_of_atoms": 0.333, "formation_energy_eV_per_atom": -0.243, "structure_is_from": "the Materials Project"}, {"formula": "Ru", "share_of_atoms": 0.25}], "energy_above_that_mixture_meV_per_atom": 62}, "notes_on_the_results": {"notes": ["No lower state came from starting with parallel spins."]}, "run_times": {"relaxation_and_ground_state": ["The learned potential PET-MAD, first guess at the structure, which DFT may not use (4 atoms): 10 s on 4 vCPUs (AMD EPYC).", "r²SCAN single point, 4 runs (4 atoms): from 6 s (5×5×5 k-mesh, spin-polarised) to 10 s (8×8×8 k-mesh, spin-polarised, light settings) on 4 vCPUs, summing to 30 s.", "r²SCAN relaxation, 2 runs (4 atoms): 8 s (8×8×8 k-mesh, 5 steps) and 17 s (15×15×15 k-mesh, 4 steps) on 4 vCPUs (Intel Xeon).", "r²SCAN single point with band energies (4 atoms, 9×9×9 k-mesh, bands at 132 k-points): 8 s on 4 vCPUs (Intel Xeon).", "r²SCAN single point with density of states (4 atoms, 13×13×13 k-mesh): 7 s on 4 vCPUs (AMD EPYC).", "r²SCAN+SOC single point with density of states (4 atoms, 13×13×13 k-mesh): 8 s on 16 vCPUs (AMD EPYC).", "Together these used 7.5 vCPU-minutes."]}}